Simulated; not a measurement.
{"formula": "BaSi2O2N2", "space_group": "Cmc2_1", "property": "band gap", "method": {"name": "HSE06, without phonons or spin–orbit coupling, but for the values that name the coupling", "program": "dft"}, "notes": ["Coordinates of k are in the reciprocal axes of the conventional cell."], "structure": {"cell": {"a": 14.407, "b": 5.333, "c": 4.834}, "sites": [["Ba", "4a", 0, 0.2442, 0], ["Si", "8b", 0.1999, 0.3386, 0.4469], ["O", "8b", 0.0932, 0.2618, 0.5014], ["N", "8b", 0.2207, 0.3676, 0.0927]], "relaxed_in": "r²SCAN", "starting_structure": "a calculated one from the Alexandria database"}, "values": {"band_gap_eV": 4.44, "gap_type": "indirect", "valence_top_at": "zone-boundary point k = (1, 0, 0)", "conduction_bottom_at": "Γ", "least_direct_gap_eV": 4.48, "least_direct_gap_at": "zone-boundary point k = (1, 0, 0)", "band_gap_with_spin_orbit_eV": 4.44}, "measured": ["Measured on BaSi2O2N2 (phase not stated): band gap 6.6 eV."], "ground_state": {"method": "r²SCAN", "program": "dft", "energy_above_hull_meV_per_atom": 0, "band_gap_eV": 3.53, "magnetic_order": "none"}, "notes_on_the_results": {"notes": ["Spin–orbit coupling doesn't change the gap in r²SCAN on this structure, and so is taken not to change HSE06's."], "on_the_method": {"known_error": "In our tests on crystals other than halides to which it gave 4 to 6 eV, HSE06 missed 14 measured band gaps by 0.4 eV on average, nearly always too narrow, and 28 edges of absorption by as much, either way."}}, "run_times": {"this_property": ["HSE06 single point with band energies (14 atoms, 36 k-points, bands at 4 k-points): 24 s on 16 vCPUs (AMD EPYC).", "r²SCAN+SOC single point with band energies (14 atoms, 75 k-points, with a search for the band edges over many further k-points): 37 s on 16 vCPUs (AMD EPYC).", "Together these used 16 vCPU-minutes.", "Of these, the runs added for a study of the band edges with spin–orbit coupling (methods run: r²SCAN+SOC) used 9.9 vCPU-minutes.", "A calculation may also rest on runs that weren't added for it."]}}